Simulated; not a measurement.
{"formula": "SrMg8Ag4", "space_group": "I4/mmm", "property": "relaxed structure and formation energy", "method": {"name": "r²SCAN", "program": "dft", "known_error": "On alloys and other crystals with few anions or none in our tests, it missed measured formation enthalpies by 0.05 eV per atom and volumes by 1.5% on average. Its competing phases and elements may have used any of our builds. Put on one zero, their energies agreed within 0.13 meV per atom in nine of ten, but about one magnetic run in fifty ended in another state."}, "notes": ["A learned potential took the relaxation's first steps, and DFT finished it. No distortion of lower symmetry was looked for, except any that an order of spins or orbitals brings, so the crystal may be unstable against one.", "The hull is built from a list of measured and predicted phases of these elements, in the same method. Most of those were relaxed by a learned potential and then loosely by DFT, which in a few left the potential's cell as it was.", "In our tests the cohesive energies of 22 transition metals missed by 0.4 eV per atom on average, and a compound carries its elements' errors in proportion.", "The states at the Fermi level are averaged over about 0.1 eV.", "A label such as Mg1 counts that element's sites, in the structure's order.", "The formation energy is relative to fcc Sr (ferromagnetic in r²SCAN, unlike the real metal; the moments lower that metal by about 8 meV per Sr atom), hcp Mg and fcc Ag.", "Our list of phases has no other structure of this formula, so none was compared."], "values": {"formation_energy_eV_per_atom": -0.158, "energy_above_hull_meV_per_atom": 23, "cohesive_energy_eV_per_atom": 2.23, "band_gap_eV": 0.0, "states_at_fermi_level_per_eV_per_atom": 0.48, "unenhanced_sommerfeld_coefficient_mJ_per_K2_per_mol_of_atoms": 1.12, "density_g_per_cm3": 4.23, "volume_Å3_per_atom": 21.54, "magnetic_order": "none", "dimensions_of_bonding": 3, "is_polar": false, "nearest_neighbours_Å": {"Ag–Ag": 2.84, "Mg–Ag": 2.87, "Sr–Mg": 3.45}, "neighbours": {"Sr": "12 Mg (4 at 3.45 and 8 at 3.59 Å) and 8 Ag at 3.79 Å", "Mg1": "4 Ag at 3.02 Å, 9 Mg (5 at 3.03 to 3.16 and 4 at 3.56 Å) and 1 Sr at 3.45 Å", "Mg2": "4 Ag at 2.87 Å, 6 Mg (2 at 3.10, 2 at 3.11 and 2 at 3.16 Å) and 2 Sr at 3.59 Å [distorted icosahedron]", "Ag": "2 Ag at 2.84 Å, 8 Mg (4 at 2.87 and 4 at 3.02 Å) and 2 Sr at 3.79 Å [icosahedron]"}, "lowest_mixture_of_other_formulas": [{"formula": "SrMg4Ag2", "space_group": "P4_2/mnm", "share_of_atoms": 0.538, "formation_energy_eV_per_atom": -0.2, "structure_is_from": "Alexandria"}, {"formula": "Mg2Ag", "space_group": "Fd-3m", "share_of_atoms": 0.462, "formation_energy_eV_per_atom": -0.16, "structure_is_from": "Alexandria"}], "energy_above_that_mixture_meV_per_atom": 23}, "structure": {"cell": {"a": 9.924, "c": 5.686}, "sites": [["Sr", "2a", 0, 0, 0], ["Mg", "8i", 0.3474, 0, 0], ["Mg", "8j", 0.2791, 0.5, 0], ["Ag", "8f", 0.25, 0.25, 0.25]], "relaxed_in": "r²SCAN", "before_relaxation": {"source": "a calculated one from the Alexandria database", "space_group": "I4/mmm", "cell": {"a": 9.979, "c": 5.73}, "sites": [["Sr", "2a", 0, 0, 0], ["Mg", "8i", 0.3463, 0, 0], ["Mg", "8j", 0.2805, 0.5, 0], ["Ag", "8f", 0.25, 0.25, 0.25]]}}, "notes_on_the_results": {"notes": ["The relaxed crystal is itself among the listed phases, one from Alexandria.", "No lower state came from starting with parallel spins."]}, "run_times": {"relaxation_and_ground_state": ["The learned potential PET-MAD, first guess at the structure, which DFT may not use (13 atoms): 12 s on 4 vCPUs (Intel Xeon).", "r²SCAN single point, 5 runs (13 atoms): from 7 s (108 k-points, light settings) to 18 s (320 k-points) on 4 vCPUs (Intel Xeon 6975P-C), summing to 62 s.", "r²SCAN relaxation (13 atoms, 160 k-points, 4 steps): 31 s on 4 vCPUs (Intel Xeon Platinum 8488C).", "r²SCAN single point with band energies (13 atoms, 160 k-points, bands at 84 k-points): 19 s on 4 vCPUs (Intel Xeon 6975P-C).", "Together these used 8.3 vCPU-minutes."]}}